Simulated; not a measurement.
{"formula": "EuAu2", "space_group": "Imma", "property": "Mössbauer parameters", "of": {"nucleus": "151Eu"}, "method": {"name": "r²SCAN", "program": "dft", "known_error": "In our tests its isomer shifts missed 26 measured ones by 1.3 mm/s on average, of a range of 14."}, "notes": ["The parameters are for atoms at rest. Velocities are for the γ ray of 21.54 keV. The coupling is eQVzz, for the ground level's tabulated quadrupole moment Q of +903 mb (Stone, IAEA, INDC(NDS)-0833, 2021).", "The isomer shift is against EuF₃, from the density at the nucleus by a straight line that is fitted to the measured shifts of 26 sites. It spreads the shifts of Eu(II) about half as widely again as they are measured. For Eu(III) it has held only in oxides and a fluoride. Beside Cl and Br, r²SCAN left that ion partly divalent, and its shift 4 mm/s too low. We haven't compared this nucleus's calculated couplings with measured ones.", "Spin–orbit coupling is left out, which can move the gradients at and beside Eu and Au. In our tests it moved some heavy elements' by next to nothing, and Bi's in Bi₂Se₃ by over half.", "The gradients are those of the magnetic state, whose order, uneven filling of the orbitals or slight distortion can give a site a gradient or an asymmetry that the structure's symmetry forbids.", "In a metal, Eu that is really trivalent or of intermediate valence can come out too nearly divalent, with a shift that is several mm/s too low.", "The remaining notes are on the crystal's structure and ground state.", "r²SCAN puts Eu's filled 4f levels too high, which narrows the gap of a compound of divalent Eu or closes it, and its volume can be 5% too small.", "r²SCAN can choose the wrong magnetic order in a metal."], "caution": "The crystal's structure or ground state is in some doubt; see the notes after the results.", "structure": {"cell": {"a": 4.72, "b": 7.283, "c": 8.223}, "sites": [["Eu", "4e", 0, 0.25, 0.0361], ["Au", "8h", 0, 0.0397, 0.6636]], "relaxed_in": "r²SCAN", "starting_structure": "a calculated one from the Materials Project"}, "values": {"sites": {"Eu": {"isomer_shift_mm_per_s": -8.5, "quadrupole_coupling_mm_per_s": 3.83, "Vzz_1e21_V_per_m2": 3.05, "asymmetry": 0.67, "Vzz_axis": "along b"}}}, "ground_state": {"method": "r²SCAN", "program": "dft", "energy_above_hull_meV_per_atom": 0, "magnetic_order": "ferromagnetic"}, "notes_on_the_results": {"notes": ["No hyperfine field is given, since in our tests at Eu and Gd its contact part was 3 to 8 times the whole measured field.", "The remaining notes are on the crystal's structure and ground state.", "Spin–orbit coupling takes the ground state's density of states at the Fermi level from 0.42 to 0.59 per eV per atom. So large a change may come from a sharp peak, and is then unreliable."]}, "run_times": {"this_property": ["r²SCAN single point with electric field gradients, 2 runs (6 atoms, spin-polarised): 36 s (1,440 k-points) and 84 s (2,880 k-points) on 16 vCPUs (AMD EPYC)."]}}